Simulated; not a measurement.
{"formula": "TlCu2S2", "space_group": "I4/mmm", "property": "surface energy and work function", "of": {"face": "(0 0 1)", "termination": "half a plane of Tl, with S at 2.02 Å beneath it as cut"}, "method": {"name": "r²SCAN on a slab", "program": "dft", "known_error": "In our r²SCAN tests, work functions were 0.2 eV too low on average and up to 0.7 (37 faces of 16 crystals), and five elements' mean surface energies within 21% of measurement; compounds' are untested."}, "notes": ["The surface stress is rough: in our test on one face of a metal, it went from 0.8 to 1.9 N/m with the mesh and the thickness.", "The cut leaves half of one plane on each side, and a face that ends in a whole plane can have very different values.", "The cut breaks 28.3 Tl–S (3.34 Å) and 14.2 Tl–Tl (3.76 Å) bonds per nm², for the two new faces together.", "The slab is bare and stoichiometric. A learned potential (PET-OMat) chose its cut and starting positions, from which r²SCAN relaxed it. A reconstruction may have been missed, and no other thickness was tried.", "The values leave out spin–orbit coupling."], "caution": "Some of these results are doubtful; see the notes after them.", "structure": {"cell": {"a": 3.759, "c": 13.615}, "sites": [["Tl", "2a", 0, 0, 0], ["Cu", "4d", 0, 0.5, 0.25], ["S", "4e", 0, 0, 0.3517]], "relaxed_in": "r²SCAN", "starting_structure": "a measured one from the Crystallography Open Database", "slab": {"atoms": 20, "thickness_A": 13.6, "surface_cell": {"a": 5.32, "b": 5.32, "gamma": 90.0}}}, "values": {"surface_energy_J_per_m2": 0.22, "work_function_eV": 3.71, "tensile_surface_stress_averaged_over_directions_N_per_m": 0.1, "outer_atoms_move_out_from_slab_middle_A": {"Tl": -0.46}}, "ground_state": {"method": "r²SCAN", "program": "dft", "energy_above_hull_meV_per_atom": 0, "magnetic_order": "none"}, "notes_on_the_results": {"notes": ["The atoms of so soft a crystal can stay where the learned potential left them, with forces under the limit, so the outer atoms' moves are unsure."]}, "run_times": {"this_property": ["The learned potential PET-OMat, first guess at the structure, which DFT may not use (5 atoms): 8 s on 4 vCPUs (Intel Xeon).", "The learned potential PET-OMat, screening and relaxations of candidate slabs, 3 runs (at most 112 atoms): from 38 s (1 face) to 2.1 min (12 faces) on 16 vCPUs, summing to 3.7 min.", "r²SCAN relaxation in a fixed cell, 4 runs (cell with vacuum): from 13 s (20 atoms, 49 k-points, 3 steps) to 56 s (40 atoms, 25 k-points, 5 steps) on 16 vCPUs (AMD EPYC), summing to 2.1 min.", "r²SCAN single point, 6 runs: from 15 s (20 atoms, 121 k-points, cell with vacuum) to 60 s (40 atoms, 64 k-points, cell with vacuum) on 16 vCPUs (AMD EPYC), summing to 3.2 min.", "r²SCAN single point, 2 runs (5 atoms): 66 s (2,160 k-points) and 78 s (2,070 k-points) on 4 vCPUs (Intel Xeon).", "Together these used 2.6 vCPU-hours.", "These runs were for 4 cuts of its faces together."]}}